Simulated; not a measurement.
{"formula": "BiMg2VO6", "space_group": "Cmcm", "property": "elastic stiffness", "method": {"name": "r²SCAN, from the stresses under small strains with the atoms relaxed, at 0 K", "program": "dft", "known_error": "In our tests of r²SCAN on semiconductors and insulators without moments, the bulk modulus was typically 6% from the measured one (167 crystals), and the shear modulus 4%, mostly too high (57)."}, "notes": ["The values leave out spin–orbit coupling.", "The remaining notes are on the crystal's structure and ground state.", "With spin–orbit coupling a gap in r²SCAN is usually too narrow, so it needn't be nearer the real one than the gap without."], "caution": "Some of these results are doubtful; see the notes after them.", "structure": {"cell": {"a": 7.909, "b": 12.312, "c": 5.448}, "sites": [["Bi", "4c", 0, 0.0921, 0.25], ["Mg", "8g", 0.1918, 0.4114, 0.25], ["V", "4c", 0, 0.6981, 0.25], ["O", "8e", 0.1693, 0, 0], ["O", "8f", 0, 0.3838, 0.0084], ["O", "8g", 0.1744, 0.7761, 0.25]], "relaxed_in": "r²SCAN", "starting_structure": "a calculated one from the Materials Project"}, "values": {"bulk_modulus_GPa": null, "shear_modulus_GPa": null, "young_modulus_GPa": null, "poisson_ratio": null, "elastically_stable": null, "elastic_constants_GPa": null, "density_g_per_cm3": 5.07}, "measured": ["Measured: density 5.093 g/cm³ (single crystal, calculated from X-ray cell, single-crystal X-ray diffraction)."], "ground_state": {"method": "r²SCAN", "program": "dft", "energy_above_hull_meV_per_atom": 6, "magnetic_order": "none"}, "notes_on_the_results": {"notes": ["A strain of about 1% moves atoms by up to 0.30 Å, too far for the stresses to be taken as linear in it, so there are no reliable elastic constants. The crystal is very soft along that motion, or unstable. Atoms of the site O3, counting that element's sites in the structure's order, move furthest, one of them roughly along [1−10], under the strain ε₃ = +1%, ε₆ = −1.5% (x along a and y in the plane of a and b).", "A linear fit to the stresses all the same gives, in GPa, C₁₁ = 181, C₁₂ = 48.2, C₁₃ = 49.1, C₂₂ = 117, C₂₃ = 39.4, C₃₃ = 235, C₄₄ = 28.1, C₅₅ = 40.8, C₆₆ = 9.4 (atoms relaxed under strains of about 1%, x along a and y in the plane of a and b). Hill's mean of those gives a bulk modulus of 86.3 GPa and a shear modulus of 33.5 GPa. These numbers may be far off, and don't count as results.", "The remaining notes are on the crystal's structure and ground state.", "Without spin–orbit coupling, a wide gap in r²SCAN of an oxide of Bi is typically within about 10% of the measured edge of absorption."]}, "run_times": {"this_property": ["r²SCAN relaxation in a fixed cell for the elastic constants, 6 runs (20 atoms, 72 k-points): from 14 s (5 steps) to 31 s (9 steps) on 16 vCPUs (AMD EPYC), summing to 1.9 min."]}}